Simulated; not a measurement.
{"formula": "Ti2V2Ru", "space_group": "I4/mmm", "property": "magnetic ground state among collinear orders", "method": {"name": "r²SCAN", "program": "our DFT code", "known_error": "On metals of V to Ni other than oxides and halides in our tests, it told rightly whether a magnet has a net moment or is an antiferromagnet in 82 of 96, made strong magnets' net moments 14% too large on average, and gave moments to 13 of 22 that have no magnetic order. Its competing phases and elements may have used any of our builds. Put on one zero, their energies agreed within 0.13 meV per atom in nine of ten, but about one magnetic run in fifty ended in another state."}, "notes": ["The moments are spins alone, and a site's is that within a sphere whose radius is about 0.4 of its atom's shortest bond.", "Plain r²SCAN's moments in the antiferromagnetic metals that we tested were about right where the measured ones are large, but 1 to 2 μB too high where those are about 2 μB or less. Plain r²SCAN also gives moments, small or large, to many metals that have no magnetic order.", "r²SCAN's large moments on V made several metals' volumes over 5% too large in our tests."], "caution": "Some of these results are doubtful; see the notes after them.", "values": {"magnetic_order": "antiferromagnetic", "kind_of_order_is_decided_in_this_method": true, "net_moment_μB_per_formula_unit": 0.0, "site_moments_μB": {"Ti": [0.08, -0.08], "V": [1.52, -1.52]}, "list_of_orders": [{"order": "the ground state's order (spins opposed in half of the V–V pairs at 2.63 Å, all at 3.08 Å and all at 6.33 Å)", "energy_meV_per_magnetic_atom": -91}, {"order": "spins opposed in half of the V–V pairs at 2.63 Å, all at 3.08 Å and none at 6.33 Å", "energy_meV_per_magnetic_atom": -84}, {"order": "spins opposed in half of the V–V pairs at 2.63 Å, half at 3.08 Å and none at 6.33 Å (1.2 μB on V)", "energy_meV_per_magnetic_atom": -3.3}, {"order": "parallel spins (0.9 μB on V)", "energy_meV_per_magnetic_atom": 0}]}, "structure": {"cell": {"a": 3.081, "c": 15.605}, "sites": [["Ti", "4e", 0, 0, 0.4026], ["V", "4e", 0, 0, 0.2027], ["Ru", "2a", 0, 0, 0]], "relaxed_in": "r²SCAN", "starting_structure": "a calculated one from the Alexandria database"}, "ground_state": {"method": "r²SCAN", "program": "our DFT code", "energy_above_hull_meV_per_atom": 0}, "repeats": [{"of": "relaxation and ground state", "report": ["VASP relaxed Ti₂V₂Ru again in r²SCAN, from our DFT code's structure but with its own starting spins, with VASP's own PAW files and energies of the elements. Our DFT code's values are in brackets.", "It has space group I4/mmm, with a = 3.082 Å (3.081 Å), c = 15.610 Å (15.605 Å), and no atom shifted by more than 0.002 Å within the cell.", "Formation energy: −0.358 eV per atom (−0.356).", "Volume: 14.82 Å³ per atom (14.82).", "Gap: 0.00 eV (0.00).", "Net moment: 0.00 μB per formula unit (0.00).", "Largest site moment: 1.53 μB (1.52).", "Magnetism: antiferromagnetic, with no net moment. Spins are opposed in half of the V–V pairs at 2.63 Å and in all at 3.08 Å. The moments within atomic spheres, whose radii are about 0.4 of each atom's shortest bond and so grow with it, are Ti ±0.07, V ±1.53 μB.", "This is the lowest state found from 21 collinear starts. On one structure close to the final one, rougher runs with fewer k-points give the states these energies in meV per V, by the share of V–V pairs that are opposed: this order (half at 2.63 Å, all at 3.08 Å and all at 6.33 Å), −90; half at 2.63 Å, all at 3.08 Å and none at 6.33 Å, −84; half at 2.63 Å, half at 3.08 Å and none at 6.33 Å, −3.4; parallel (0.9 μB on V), 0. With each relaxed and with the full k-points, this state lies 61 meV per V below the state without moments. The list leaves out further states, from +4.8 up.", "This order strains the crystal by up to 0.8%, which is averaged out in the structure above."], "run_times": {"this_calculation": ["VASP, r²SCAN single point, 23 runs: from 73 s (5 atoms, 72 k-points, spin-polarised, light settings) to 1.8 h (10 atoms, 256 k-points, spin-polarised, light settings) on 4 vCPUs, summing to 6.1 h.", "VASP, r²SCAN single point, 5 runs (10 atoms, spin-polarised): from 4.7 min (256 k-points, light settings) to 17 min (288 k-points, light settings) on 16 vCPUs, summing to 57 min.", "The learned potential PET-OMat, finite-difference Hessian to precondition DFT's relaxation, 7 runs: from 7 s (5 atoms) to 11 s (10 atoms) on 4 vCPUs (AMD EPYC), summing to 66 s.", "VASP, r²SCAN relaxation, 8 runs: from 2.2 min (5 atoms, 675 k-points, 2 steps) to 42 min (10 atoms, 128 k-points, spin-polarised, 6 steps) on 16 vCPUs, summing to 2.5 h.", "VASP, r²SCAN single point with band energies (10 atoms, 400 k-points, bands at 149 k-points, spin-polarised): 36 min on 16 vCPUs (AMD EPYC).", "Together these used 89 vCPU-hours."]}}], "notes_on_the_results": {"notes": ["By their coarse meshes of k-points, the list's energies can be several meV off.", "Spins are opposed in half of the V–V pairs at 2.63 Å and in all at 3.08 Å.", "This is the lowest state found from 21 collinear starts. The list's distances and energies, per V, are from rougher runs with fewer k-points, on one structure close to the final one. With the two compared states relaxed and with the full k-points, this state lies 59 meV per V below the state without moments. The list leaves out further states, from +2.1 up.", "In its magnetic order, a distortion strains the crystal by up to 0.8%, which is averaged out in the structure that is given."]}}